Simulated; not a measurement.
{"formula": "La4CuO7", "space_group": "C2/m", "property": "Bader charges", "method": {"name": "r²SCAN, with Bader's analysis of the density", "program": "our DFT code", "known_error": "In our tests on over 100 crystals, our DFT code's and VASP's mean charges of an element differed by 0.01 e in the median, and by about 0.3 e at most, in perchlorates, where our DFT code's match a calculation with all the electrons."}, "notes": ["Sites are numbered by element in the order of the structure's list, and are given only where an element's atoms differ by 0.05 e or more.", "A Bader charge is not an oxidation state: in a salt it's usually smaller, and in an alloy it also counts how the atoms share the space.", "Our own script averages the atoms' charges, and gives any maximum of the density on a bond between two like atoms of a non-metal or metalloid to those atoms.", "The remaining notes are on the crystal's structure and ground state.", "r²SCAN can choose the wrong magnetic order, or give one to a crystal that really has none."], "caution": "The crystal's structure or ground state is in some doubt; see the notes after the results.", "structure": {"cell": {"a": 13.371, "b": 4.047, "c": 9.22, "beta": 133.11}, "sites": [["La", "4i", 0.2551, 0, 0.8481], ["La", "4i", 0.4176, 0, 0.6185], ["Cu", "2a", 0, 0, 0], ["O", "2b", 0, 0.5, 0], ["O", "4i", 0.0823, 0, 0.8941], ["O", "4i", 0.2046, 0, 0.5559], ["O", "4i", 0.3669, 0, 0.2988]], "relaxed_in": "r²SCAN", "starting_structure": "a calculated one, made by putting other elements into a structure from the Materials Project or the Crystallography Open Database and relaxing it with the learned potential PET-OMat"}, "values": {"mean_charges_e": {"La": 2.1, "Cu": 0.97, "O": -1.34}, "charges_of_unlike_sites_e": {"La1": 2.06, "La2": 2.13, "O1": -1.26, "O2": -1.32, "O3": -1.36, "O4": -1.37}, "mean_basin_volumes_Å3": {"La": 18.3, "Cu": 12.5, "O": 13.8}}, "ground_state": {"method": "r²SCAN", "program": "our DFT code", "energy_above_hull_meV_per_atom": 0, "magnetic_order": "antiferromagnetic"}, "notes_on_the_results": {"notes": ["The remaining notes are on the crystal's structure and ground state.", "Without a U, the gap in r²SCAN of a compound with moments on an open d shell can be several times too narrow."]}, "run_times": {"this_property": ["Our DFT code, r²SCAN single point with Bader charges (24 atoms, 112 k-points, spin-polarised): 50 s on 16 vCPUs (Intel Xeon)."]}}